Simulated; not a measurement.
{"formula": "LiTeF5", "space_group": "Cc", "property": "relaxed structure and formation energy", "method": {"name": "r²SCAN", "program": "our DFT code", "known_error": "On oxides and halides in our tests, it missed measured formation enthalpies by 0.07 eV per atom and volumes by 1% on average. Its competing phases and elements may have used any of our builds. Put on one zero, their energies agreed within 0.13 meV per atom in nine of ten, but about one magnetic run in fifty ended in another state."}, "notes": ["The values with spin–orbit coupling rest on a further run, with no atom moved. All the others leave it out. In our tests on six compounds, our DFT code and VASP differed by 0.01 eV per atom on average in the coupling's effect on the formation energy.", "The hull is built from a list of measured and predicted phases of these elements, in the same method. Most of those were relaxed by a learned potential and then loosely by DFT, which in a few left the potential's cell as it was.", "A label such as F1 counts that element's sites, in the structure's order.", "The formation energy is relative to bcc Li, trigonal Te and F₂ molecules.", "The gap of a halide in r²SCAN is typically 25 to 35% too narrow, by our tests."], "structure": {"cell": {"a": 9.18, "b": 6.976, "c": 7.126, "beta": 113.81}, "sites": [["Li", "4a", 0, 0.1654, 0], ["Te", "4a", 0.2147, 0.2813, 0.7056], ["F", "4a", 0.0878, 0.3315, 0.8704], ["F", "4a", 0.1434, 0.0085, 0.6843], ["F", "4a", 0.3256, 0.4724, 0.3187], ["F", "4a", 0.3553, 0.1936, 0.9632], ["F", "4a", 0.4024, 0.2084, 0.6471]], "relaxed_in": "r²SCAN", "before_relaxation": {"source": "a calculated one from the Alexandria database", "space_group": "Cc", "cell": {"a": 8.98, "b": 7.282, "c": 8.075, "beta": 113.2}, "sites": [["Li", "4a", 0, 0.1516, 0], ["Te", "4a", 0.2152, 0.2791, 0.7151], ["F", "4a", 0.0984, 0.3065, 0.8826], ["F", "4a", 0.143, 0.015, 0.6736], ["F", "4a", 0.3342, 0.4852, 0.3186], ["F", "4a", 0.376, 0.1784, 0.9273], ["F", "4a", 0.3855, 0.2212, 0.6183]]}}, "values": {"formation_energy_eV_per_atom": -2.517, "energy_above_hull_meV_per_atom": 7, "cohesive_energy_eV_per_atom": 3.69, "band_gap_eV": 6.11, "gap_is_direct": false, "least_direct_gap_eV": 6.25, "density_g_per_cm3": 3.65, "volume_Å3_per_atom": 14.91, "magnetic_order": "none", "formation_energy_with_spin_orbit_eV_per_atom": -2.507, "band_gap_with_spin_orbit_eV": 6.01, "least_direct_gap_with_spin_orbit_eV": 6.16, "dimensions_of_bonding": 3, "is_polar": true, "nearest_neighbours_Å": {"Li–F": 1.85, "Te–F": 1.87}, "neighbours": {"Li": "4 F at 1.85 to 1.88 Å [LiF₄ tetrahedron, angles 99 to 115°]", "Te": "5 F (1 at 1.87, 2 at 1.99 and 2 at 2.00 Å)", "F1, F2, F3 and F5": "1 Li at 1.85 to 1.88 Å and 1 Te at 1.99 to 2.00 Å", "F4": "1 Te at 1.87 Å"}, "lowest_mixture_of_other_formulas": [{"formula": "LiTe2F9", "space_group": "P-1", "share_of_atoms": 0.857, "formation_energy_eV_per_atom": -2.395, "structure_is_by_analogy": true}, {"formula": "LiF", "space_group": "Fm-3m", "share_of_atoms": 0.143, "formation_energy_eV_per_atom": -3.171, "structure_is_from": "the Materials Project"}], "energy_above_that_mixture_meV_per_atom": -12}, "notes_on_the_results": {"notes": ["DFT reaches this structure both by itself and after a learned potential has taken the relaxation's first steps. No distortion of lower symmetry was looked for, except any that an order of spins or orbitals brings, so the crystal may be unstable against one.", "Through its 4 F, Li shares corners with 4 Te. Through its 5 F, Te shares corners with 4 Li.", "The crystal lies 7 meV per atom above another structure of this formula, one built by analogy with a form of NaTeF₅, in space group Pnma. That structure has a formation energy of −2.524 eV per atom and 13.6 Å³ per atom, and is listed with 28 atoms in its primitive cell. On its own mesh of k-points, that structure's gap is 6.0 eV in r²SCAN.", "No moments survive from a start with parallel spins.", "The band gap is indirect, from Γ to the zone-boundary point k = (0.5, 0.5, −0.5). The least direct gap lies at the zone-boundary point k = (0.5, 0.5, −0.5). Here k is in the reciprocal axes of the conventional cell."]}, "run_times": {"relaxation_and_ground_state": ["The learned potential PET-MAD, first guess at the structure, which DFT may not use (14 atoms): 24 s on 4 vCPUs (AMD EPYC).", "Our DFT code, r²SCAN single point, 4 runs (14 atoms): from 10 s (32 k-points) to 30 s (196 k-points) on 4 vCPUs (Intel Xeon), summing to 88 s.", "Our DFT code, r²SCAN relaxation (14 atoms, 48 k-points, 9 steps): 10 s on 16 vCPUs (Intel Xeon).", "Our DFT code, r²SCAN relaxation, 2 runs (14 atoms, 32 k-points): 11 s (2 steps) and 37 s (9 steps) on 4 vCPUs (Intel Xeon).", "Our DFT code, r²SCAN single point with band energies (14 atoms, 48 k-points, bands at 107 k-points): 20 s on 16 vCPUs (Intel Xeon).", "Our DFT code, r²SCAN single point with band energies, 2 runs (14 atoms, 48 k-points): 24 s (bands at 28 k-points) and 25 s (bands at 30 k-points) on 4 vCPUs (Intel Xeon).", "Our DFT code, r²SCAN+SOC single point with band energies (14 atoms, 32 k-points, bands at 12 k-points): 12 s on 16 vCPUs (Intel Xeon).", "Together these used 25 vCPU-minutes."]}}